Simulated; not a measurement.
{"step": "Zn–O + H₂ → Zn–H + H–O", "site": "one of the stack's own Zn–O bonds", "place": "0.9 Å into the amorphous HfO₂ from interface 1, amorphous In₃GaZn₂O₈ under amorphous HfO₂", "stack": "amorphous HfO₂ on amorphous In₃GaZn₂O₈", "series": ["the reactions of one bond (at Zn60–O242, one of the stack's own Zn–O bonds) in a stack of amorphous HfO₂ on amorphous In₃GaZn₂O₈, by the reagent", "the step X–Y + H₂ → X–H + H–Y (X and Y are the bond's own atoms), at the bonds of one interface in a stack of amorphous HfO₂ on amorphous In₃GaZn₂O₈, at interface 1, amorphous In₃GaZn₂O₈ under amorphous HfO₂"], "model": "The clean cell has 260 atoms and is 11.0 × 11.0 Å in the plane. It repeats 14 Å of amorphous In₃GaZn₂O₈ and 12 Å of amorphous HfO₂, with no vacuum. The periodic stack has 14 Å of amorphous In₃GaZn₂O₈ and 12 Å of amorphous HfO₂, with two abrupt interfaces and no hydrogen. Both glasses were melted and quenched together, with walls to keep their cations from mixing, on the learned potential NEP89, and then annealed on the learned potential PET-MAD, while a restraint kept the layers from polarising along the normal. This one was chosen from 8 that r²SCAN relaxed, by their energies, gaps, built-in fields and odd coordinations. It was quenched as InGaZnO₄, and In then replaced half of the Ga, evenly in depth and on the sites with more neighbours. r²SCAN aged it by keeping whichever of 812 local disturbances lowered it, and relaxed its atoms and its period at a fixed area. The glass rearranged on that replacement, with atoms moving by up to 2.3 Å, so a site may have other neighbours than in the InGaZnO₄ stack. The disorder of so small a cell leaves a built-in field of about 0.4 V/nm in the amorphous In₃GaZn₂O₈, in r²SCAN. It is one model of many possible local structures.", "method": "Plane-wave PAW DFT in our DFT code, with waves that fade out about a cutoff of 510 eV and end at 561, the one k-point (¼, ¼, ¼) and 0.01 eV of Gaussian smearing. A model of springs sketched routes for this step, with its possible partners and the sides from which they meet. A learned potential followed those, and proposed 2 routes. The meta-GGA r²SCAN took a single point at each one's top, and relaxed the ends of the lowest 1, with all atoms free in a fixed lattice. It ran a climbing-image nudged elastic band of five inner images on 1 of them. The screened hybrid HSE06 then relaxed that route's ends and band again. The values in the double range-separated hybrid HISS are single points on HSE06's structures. The values in r²SCAN+rVV10 and the GGA RPBE are single points on r²SCAN's structures. The periodic images of each stage's fitted dipole are removed by this study's own model of layered dielectrics. Every functional's start, top and end were solved with a search for lower electronic states. This is one step at one site of one model, and another mechanism can be lower. The energies have no vibrations, tunnelling or temperature.", "known_errors": "Against 10 measured activation energies of H₂'s reaction with dangling bonds and of the H's loss, with zero-point terms, HSE06 was 0.35 eV off on average (16% of their size). That missed our marks, but beat predicting no change between like cases. The others' mean misses were: HISS 0.36 eV (17%), r²SCAN 0.39 eV (18%). At the Si and Ge of a channel, its barriers counted from H₂ in the gas were on average 0.33 eV too low (21%), and its energies to free an H atom 0.48 eV too high (18%). Some of the measured barriers count from H₂ dissolved in the oxide, which could move that first error by 0.1 eV (6%) either way. Those are all in Si, SiGe, SiC or SiO₂, and no other material's, passivant's or step's energy was checked. In 162 cases drawn at random, a wider search from another seed found a top over 0.1 eV lower in r²SCAN for 11, by up to 1.05 eV (65% of its barrier). In 124 cases, VASP's r²SCAN barrier on the same structures differed by 0.01 eV on average (0.9%).", "notes": ["In HSE06 and r²SCAN no part of the molecule ends on the bond's own Zn60.", "The two paths differ in whether Hf144–O195 changes, so some of the functionals' spread may come from that."], "conventions": "The reaction energy is the end's less the start's. Each is this route's own local minimum, with the reactants or the products side by side, and their lowest form can lie well under it. Atoms keep their numbers in the clean stack, but for added ones and the site's own H, which follow those, and z runs across the layers. Each near atom is given in one periodic image, so a bond may cross the cell's edge. An IAO charge is an atom's charge in our DFT code's intrinsic atomic orbitals.", "bonds_in_HSE06": {"broken": ["Zn51–O95", "Hf161–H262", "H261–H262"], "formed": ["Zn51–H261", "Zn60–O213", "Hf161–H261", "O242–H262"]}, "barrier_eV": {"HSE06": 1.08, "HISS": 1.25, "r²SCAN": 1.07, "r²SCAN+rVV10": 1.05, "RPBE": 1.06}, "reverse_barrier_eV": {"HSE06": 1.0, "HISS": 1.21, "r²SCAN": 0.86, "r²SCAN+rVV10": 0.84, "RPBE": 0.72}, "reaction_energy_eV": {"HSE06": 0.08, "HISS": 0.04, "r²SCAN": 0.2, "r²SCAN+rVV10": 0.21, "RPBE": 0.34}, "eV over the neutral site alone and H₂ in the gas": {"start": {"HSE06": 0.44, "HISS": 0.4, "r²SCAN": 0.31, "r²SCAN+rVV10": 0.18, "RPBE": 0.68}, "top": {"HSE06": 1.53, "HISS": 1.65, "r²SCAN": 1.38, "r²SCAN+rVV10": 1.23, "RPBE": 1.74}, "end": {"HSE06": 0.52, "HISS": 0.44, "r²SCAN": 0.52, "r²SCAN+rVV10": 0.38, "RPBE": 1.02}}, "agreement_of_the_functionals": {"spread_of_the_barrier": "0.20 eV, or 19% of HSE06's barrier", "all_give_the_reaction_energy_one_sign": true}, "paths": {"HSE06": {"distance_along_it_angstrom": [0.0, 0.76, 1.41, 2.16, 2.8, 3.47, 4.0], "uncorrected_energy_eV": [0.0, 0.13, 0.41, 1.08, 0.49, 0.2, 0.1], "lengths_angstrom": {"Zn51–O95": [2.0, 2.0, 2.02, 2.14, 2.23, 2.57, 2.97], "Zn51–H261": [2.34, 2.27, 2.26, 2.21, 2.14, 1.83, 1.68], "Zn60–O213": [2.62, 2.49, 2.36, 2.19, 2.15, 2.18, 2.22], "Zn60–O242": [2.07, 2.11, 2.22, 2.22, 2.28, 2.25, 2.22], "Zn60–H261": [2.83, 2.48, 2.41, 2.32, 2.55, 2.71, 2.66], "Hf161–H261": [2.26, 2.52, 2.57, 2.45, 2.02, 1.95, 1.92], "Hf161–H262": [2.2, 2.57, 3.05, 3.25, 3.53, 4.0, 4.3], "O242–H262": [3.13, 2.56, 2.04, 1.25, 0.98, 0.97, 0.98], "H261–H262": [0.76, 0.75, 0.75, 1.04, 1.84, 2.43, 2.72]}}, "r²SCAN": {"distance_along_it_angstrom": [0.0, 0.04, 0.9, 1.99, 2.72, 3.54, 4.47], "uncorrected_energy_eV": [0.0, 0.0, 0.02, 0.4, 1.06, 0.48, 0.21], "lengths_angstrom": {"Zn51–O95": [1.99, 1.99, 1.99, 2.01, 2.13, 2.39, 2.92], "Zn51–H261": [2.36, 2.36, 2.32, 2.26, 2.21, 1.95, 1.67], "Zn60–O213": [2.6, 2.61, 2.53, 2.32, 2.18, 2.14, 2.21], "Zn60–O242": [2.08, 2.08, 2.09, 2.21, 2.22, 2.28, 2.22], "Zn60–H261": [2.88, 2.88, 2.72, 2.46, 2.35, 2.67, 2.66], "Hf144–O195": [2.57, 2.56, 3.02, 3.0, 2.99, 3.02, 2.96], "Hf161–H261": [2.26, 2.26, 2.3, 2.52, 2.39, 1.99, 1.94], "Hf161–H262": [2.2, 2.19, 2.27, 3.0, 3.2, 3.64, 4.28], "O242–H262": [3.11, 3.13, 2.93, 2.02, 1.24, 0.98, 0.98], "H261–H262": [0.76, 0.76, 0.76, 0.75, 1.06, 2.01, 2.69]}}}, "hydrogen's_vibrations_in_r²SCAN": {"moving_atoms_with_all_others_held": ["H261", "H262"], "harmonic_modes_per_cm": {"start": [372, 458, 562, 861, 1072, 4120], "top": ["1107i", 747, 849, 1297, 1348, 1544], "end": [671, 784, 828, 1093, 1865, 3296], "H₂ in the gas": [4437]}, "zero_point_energy_to_add_eV": {"barrier": {"H": -0.103, "D": -0.073}, "top_over_H₂_in_the_gas": {"H": 0.08, "D": 0.06}, "reverse_barrier": {"H": -0.171, "D": -0.121}, "reaction_energy": {"H": 0.068, "D": 0.048}}}, "rates": {"about": "Estimates as (kT/h) exp(−barrier/kT), with any zero-point term above, and with no entropy or tunnelling. They are for atoms that already lie as at that end, so the supply of a reactant isn't in them. A barrier under 0.15 eV has none, nor has a path with no top between its ends, or an end that is held or that lies over a dip. The isotope ratio is from the harmonic partition functions of the modes above. An error of 0.1 eV is a factor of 18 at 125 °C, and of 6 at 400 °C.", "forward at 125 °C": {"log10_per_second": {"HSE06": 0.6, "HISS": -1.6, "r²SCAN": 0.7, "r²SCAN+rVV10": 0.9, "RPBE": 0.8}, "spread_in_decades": 2.5, "rate_over_that_with_D_for_every_moving_H": 3.5}, "forward at 400 °C": {"log10_per_second": {"HSE06": 5.8, "HISS": 4.6, "r²SCAN": 5.9, "r²SCAN+rVV10": 6.1, "RPBE": 6.0}, "spread_in_decades": 1.5, "rate_over_that_with_D_for_every_moving_H": 2.5}, "reverse at 125 °C": {"log10_per_second": {"HSE06": 2.4, "HISS": -0.2, "r²SCAN": 4.2, "r²SCAN+rVV10": 4.5, "RPBE": 6.0}, "spread_in_decades": 6.2, "rate_over_that_with_D_for_every_moving_H": 4.7}, "reverse at 400 °C": {"log10_per_second": {"HSE06": 6.9, "HISS": 5.4, "r²SCAN": 8.0, "r²SCAN+rVV10": 8.1, "RPBE": 9.0}, "spread_in_decades": 3.6, "rate_over_that_with_D_for_every_moving_H": 2.6}}, "electrons_in_HSE06": {"gap of amorphous In₃GaZn₂O₈, eV": 2.26, "start": {"iao_charges": {"H261": 0.04, "H262": 0.04, "Zn60": 1.52, "O242": -0.89}, "localised orbitals over the valence edge of amorphous In₃GaZn₂O₈": [{"eV": -0.39, "spin": "both", "filling": 1.0, "largest_shares": {"O242": 0.24, "O259": 0.11, "O88": 0.05, "O252": 0.04}}]}, "top": {"iao_charges": {"H261": -0.34, "H262": 0.21, "Zn60": 1.53, "O242": -0.85}, "localised orbitals over the valence edge of amorphous In₃GaZn₂O₈": [{"eV": 0.17, "spin": "both", "filling": 1.0, "largest_shares": {"H261": 0.35, "O242": 0.2, "H262": 0.07, "O114": 0.06}}]}, "end": {"iao_charges": {"H261": -0.47, "H262": 0.35, "Zn60": 1.52, "O242": -0.85}, "localised orbitals over the valence edge of amorphous In₃GaZn₂O₈": [{"eV": -0.09, "spin": "both", "filling": 1.0, "largest_shares": {"H261": 0.33, "O114": 0.1, "Zn51": 0.09, "O257": 0.06}}]}}, "ends_in_HSE06": {"start": [{"atom": "H261", "bonds_angstrom": {"H262": 0.759}}, {"atom": "H262", "bonds_angstrom": {"H261": 0.759, "Hf161": 2.203}, "bond_angles_degrees": [84.3]}, {"atom": "Zn60", "bonds_angstrom": {"O72": 1.879, "O109": 1.983, "O259": 2.034, "O242": 2.07}, "bond_angles_degrees": [81.9, 84.0, 89.0, 105.9, 124.9, 145.5]}, {"atom": "O242", "bonds_angstrom": {"Hf178": 2.009, "Hf147": 2.049, "Zn60": 2.07}, "bond_angles_degrees": [83.3, 126.9, 144.8]}], "end": [{"atom": "H261", "bonds_angstrom": {"Zn51": 1.678, "Hf161": 1.924}, "bond_angles_degrees": [155.0]}, {"atom": "H262", "bonds_angstrom": {"O242": 0.977}}, {"atom": "Zn60", "bonds_angstrom": {"O72": 1.906, "O259": 2.027, "O109": 2.037, "O213": 2.219, "O242": 2.222}}, {"atom": "O242", "bonds_angstrom": {"H262": 0.977, "Hf178": 2.184, "Zn60": 2.222, "Hf147": 2.239}, "bond_angles_degrees": [80.7, 84.5, 88.0, 91.8, 133.6, 145.1]}]}, "near_atoms_in_HSE06_angstrom": {"start": {"H262": [-1.44, -0.18, -0.39], "H261": [-1.42, -0.3, -1.14], "O242": [1.33, 0.04, 1.05], "Zn60": [0.7, -1.7, 0.11], "O113": [0.11, 2.21, -0.21], "Hf178": [0.16, 1.49, 1.81], "O259": [1.71, -0.88, -1.45], "O137": [-1.59, 0.39, 1.72], "O72": [-0.99, -2.09, 0.83], "Zn51": [-1.05, 1.93, -1.75], "Hf147": [3.08, -0.35, 0.07], "O114": [-0.59, 0.36, -2.88], "O213": [-1.02, -2.7, -1.6], "Hf161": [-2.71, -1.99, -0.38], "O257": [-2.69, 1.83, -0.82], "O109": [2.42, -2.43, 0.79], "O91": [3.12, 1.55, -0.66], "O252": [0.16, -0.3, 3.64], "Hf144": [1.88, 3.2, -0.25], "Hf174": [-3.27, 1.53, 1.14], "In33": [-0.57, -1.8, -3.37], "O97": [2.05, 1.73, 2.97], "O210": [-3.87, -0.45, 0.47], "O104": [-3.67, -1.5, -2.4], "O95": [-1.09, 2.92, -3.49]}, "top, those over 0.1 Å from the start": {"H262": [0.0, 0.0, 0.0], "H261": [-0.86, -0.2, -0.55], "O242": [0.97, 0.06, 0.79], "Zn60": [0.61, -1.94, -0.11], "O113": [0.02, 2.38, -0.19], "Hf178": [0.03, 1.59, 1.86], "O137": [-1.67, 0.38, 1.82], "O72": [-1.01, -2.2, 0.9], "Zn51": [-1.06, 1.69, -1.68], "Hf147": [2.99, -0.41, 0.04], "O213": [-0.87, -2.67, -1.56], "Hf161": [-2.63, -1.87, -0.34], "O97": [1.99, 1.65, 2.9]}, "end, those over 0.1 Å from the start": {"H262": [0.89, 0.49, 0.11], "H261": [-1.5, -0.41, -0.8], "O242": [1.17, 0.02, 0.92], "Zn60": [0.61, -1.88, -0.11], "O113": [0.13, 2.03, -0.17], "Hf178": [0.02, 1.56, 1.96], "O137": [-1.67, 0.39, 1.82], "Zn51": [-1.16, 1.12, -1.39], "Hf147": [3.15, -0.5, 0.02], "O114": [-0.52, 0.35, -3.0], "O213": [-0.85, -2.71, -1.56], "Hf161": [-2.65, -1.89, -0.36], "O257": [-2.69, 1.96, -0.73], "O91": [3.08, 1.46, -0.63], "O95": [-1.08, 2.91, -3.75]}}, "run_times": ["r²SCAN relaxation in our DFT code (260 atoms): 135 s on 16 vCPUs (AMD EPYC).", "r²SCAN single point with a search for lower states in our DFT code, 4 runs (260 to 262 atoms): 209 to 286 s each on 32 vCPUs (AMD EPYC).", "sketches of the reaction's routes from a model of springs: 6 s on 2 vCPUs (AMD EPYC).", "searches for saddles and their ends with a learned potential, and not DFT (262 atoms): 52 s on one shared H100.", "r²SCAN single point in our DFT code, 2 runs (262 atoms): 110 to 113 s each on 16 vCPUs (AMD EPYC).", "r²SCAN relaxation of a reaction's end in our DFT code, 2 runs (262 atoms): 262 to 357 s each on 16 vCPUs (AMD EPYC, Intel Xeon).", "r²SCAN elastic band in our DFT code (262 atoms): 1,053 s on 32 vCPUs (AMD EPYC).", "HSE06 relaxation in our DFT code (260 atoms): 35 s on one H200.", "HSE06 single point with a search for lower states in our DFT code (260 atoms): 1,199 s on 32 vCPUs (AMD EPYC).", "HSE06 relaxation of a reaction's end in our DFT code (262 atoms): 25 s on one H100.", "HSE06 relaxation of a reaction's end in our DFT code (262 atoms): 24 s on one H200.", "HSE06 elastic band in our DFT code (262 atoms): 164 s on one H200.", "HSE06 single point with a search for lower states in our DFT code (262 atoms): 65 s on one H100.", "HSE06 single point with a search for lower states in our DFT code, 2 runs (262 atoms): 64 to 65 s each on one H200.", "HISS single point with a search for lower states in our DFT code, 3 runs (262 atoms): 79 to 91 s each on one H200.", "HISS single point with a search for lower states in our DFT code (260 atoms): 1,479 s on 32 vCPUs (AMD EPYC).", "RPBE single point with a search for lower states in our DFT code, 4 runs (260 to 262 atoms): 102 to 176 s each on 32 vCPUs (AMD EPYC).", "r²SCAN+rVV10 single point with a search for lower states in our DFT code, 4 runs (260 to 262 atoms): 116 to 160 s each on 32 vCPUs (AMD EPYC).", "r²SCAN displacements of hydrogen in our DFT code, 3 runs (262 atoms): 642 to 752 s each on 16 vCPUs (AMD EPYC)."]}